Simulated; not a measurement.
{"formula": "C20O2I2F8", "space_group": "P2_1/c", "property": "relaxed structure and formation energy", "method": {"name": "r²SCAN+rVV10", "program": "dft", "known_error": "On crystals of molecules or chains in our tests, it missed measured formation enthalpies by 0.07 eV per atom and volumes by 3% on average. Its competing phases and elements may have used any of our builds. Put on one zero, their energies agreed within 0.13 meV per atom in nine of ten, but about one magnetic run in fifty ended in another state."}, "notes": ["DFT took every step of the relaxation. No distortion of lower symmetry was looked for, except any that an order of spins or orbitals brings, so the crystal may be unstable against one.", "The values with spin–orbit coupling rest on a further run, with no atom moved. All the others leave it out.", "The hull is built from a list of measured and predicted phases of these elements, in the same method. Most of those were relaxed by a learned potential and then loosely by DFT, which in a few left the potential's cell as it was.", "The cohesive energy is relative to free atoms, and not to free molecules.", "A label such as C1 counts that element's sites, in the structure's order.", "Our list of phases has no other structure of this formula, so none was compared.", "With spin–orbit coupling a gap in r²SCAN+rVV10 is usually too narrow, so it needn't be nearer the real one than the gap without."], "caution": "Some of these results are doubtful; see the notes after them.", "structure": {"cell": {"a": 11.1, "b": 4.5, "c": 17.266, "beta": 109.83}, "sites": [["C", "4e", 0.0016, 0.1631, 0.4341], ["C", "4e", 0.0305, 0.1588, 0.8691], ["C", "4e", 0.108, 0.6776, 0.0439], ["C", "4e", 0.1093, 0.5153, 0.975], ["C", "4e", 0.1575, 0.2403, 0.371], ["C", "4e", 0.2052, 0.0218, 0.4326], ["C", "4e", 0.2222, 0.1642, 0.8202], ["C", "4e", 0.3209, 0.6072, 0.9373], ["C", "4e", 0.3409, 0.2133, 0.3286], ["C", "4e", 0.3873, 0.5095, 0.886], ["O", "4e", 0.0327, 0.0376, 0.1737], ["I", "4e", 0.267, 0.5911, 0.6204], ["F", "4e", 0.1756, 0.5456, 0.2644], ["F", "4e", 0.378, 0.6678, 0.4863], ["F", "4e", 0.4079, 0.1953, 0.7822], ["F", "4e", 0.4976, 0.6406, 0.8926]], "relaxed_in": "r²SCAN+rVV10", "before_relaxation": {"source": "a measured one from the Crystallography Open Database", "space_group": "P2_1/c", "cell": {"a": 10.978, "b": 4.735, "c": 17.045, "beta": 109.26}, "sites": [["C", "4e", 0.0023, 0.1637, 0.4352], ["C", "4e", 0.0311, 0.1609, 0.8698], ["C", "4e", 0.107, 0.6772, 0.0407], ["C", "4e", 0.1083, 0.514, 0.9727], ["C", "4e", 0.1577, 0.2376, 0.3684], ["C", "4e", 0.2053, 0.0242, 0.428], ["C", "4e", 0.2228, 0.1712, 0.8168], ["C", "4e", 0.3204, 0.5978, 0.931], ["C", "4e", 0.3394, 0.2109, 0.3227], ["C", "4e", 0.3862, 0.5035, 0.8788], ["O", "4e", 0.0301, 0.0317, 0.1702], ["I", "4e", 0.2637, 0.5834, 0.6126], ["F", "4e", 0.1759, 0.535, 0.2616], ["F", "4e", 0.3772, 0.6846, 0.4794], ["F", "4e", 0.4072, 0.2008, 0.7748], ["F", "4e", 0.497, 0.6302, 0.883]]}}, "values": {"formation_energy_eV_per_atom": -0.421, "energy_above_hull_meV_per_atom": 345, "cohesive_energy_eV_per_atom": 5.73, "band_gap_eV": 1.33, "gap_is_direct": false, "least_direct_gap_eV": 1.4, "density_g_per_cm3": 2.78, "volume_Å3_per_atom": 12.68, "magnetic_order": "none", "formation_energy_with_spin_orbit_eV_per_atom": -0.42, "band_gap_with_spin_orbit_eV": 1.21, "least_direct_gap_with_spin_orbit_eV": 1.29, "dimensions_of_bonding": 0, "is_polar": false, "nearest_neighbours_Å": {"C–O": 1.21, "C–F": 1.32, "C–C": 1.38, "C–I": 2.09}, "neighbours": {"C1, C4, C5 and C6": "3 C at 1.38 to 1.50 Å", "C2": "1 O at 1.21 Å and 2 C at 1.47 and 1.50 Å", "C3": "2 C at 1.39 and 1.40 Å (118° apart) and 1 I at 2.09 Å", "C7, C8, C9 and C10": "1 F at 1.32 to 1.33 Å and 2 C at 1.38 to 1.40 Å", "O": "1 C at 1.21 Å", "I": "1 C at 2.09 Å", "F1, F2, F3 and F4": "1 C at 1.32 to 1.33 Å"}, "lowest_mixture_of_other_formulas": [{"formula": "C", "share_of_atoms": 0.531}, {"formula": "CF4", "space_group": "C2/c", "share_of_atoms": 0.312, "formation_energy_eV_per_atom": -2.036, "structure_is_from": "the Materials Project"}, {"formula": "CO2", "space_group": "Pa-3", "share_of_atoms": 0.094, "formation_energy_eV_per_atom": -1.384, "structure_is_from": "the Materials Project"}, {"formula": "I2", "share_of_atoms": 0.062}], "energy_above_that_mixture_meV_per_atom": 345}, "measured": ["The calculation began from the structure of COD 7151135 (doi:10.1039/b706621j).", "Measured: volume 13.07 Å³/atom (100 K, diffraction)."], "notes_on_the_results": {"notes": ["The strongest bonds, judged by their lengths, form separate C₂₀O₂I₂F₈ groups, and the shortest contact between those is O–F at 2.86 Å.", "Started from a learned potential's guess instead, DFT ends with 52 of the 64 atoms over 0.15 Å from the places that are given, by up to 0.63 Å for F, in a cell that is strained by up to 19%. That is 101 meV higher for all 64 atoms together, though on another k-mesh.", "The formation energy is relative to graphite, O₂ molecules, solid I₂ and F₂ molecules.", "No moments survive from a start with parallel spins.", "The band gap is indirect, from the zone-boundary point k = (0.5, 0.5, 0) to the zone-boundary point k = (0.5, 0, 0). The least direct gap lies at the zone-boundary point k = (0.5, 0, 0). Here k is in the reciprocal axes of the conventional cell.", "Its band edges weren't searched for again with spin–orbit coupling, so its gap with that may be too wide.", "In our tests on crystals of molecules, so narrow a gap in r²SCAN+rVV10 was typically 25 to 40% narrower than HSE06's, which may itself be too narrow."]}, "run_times": {"relaxation_and_ground_state": ["The learned potential PET-MAD, first guess at the structure, which DFT may not use (64 atoms): 62 s on 4 vCPUs (AMD EPYC).", "r²SCAN+rVV10 single point, 3 runs (64 atoms): from 21 s (15 k-points) to 26 s (12 k-points, spin-polarised) on 16 vCPUs (Intel Xeon), summing to 71 s.", "r²SCAN+rVV10 relaxation, 6 runs (64 atoms): from 22 s (48 k-points, 2 steps) to 76 s (12 k-points, 14 steps) on 16 vCPUs, summing to 3.8 min.", "r²SCAN+rVV10 single point with band energies, 3 runs (64 atoms, 15 k-points): from 27 s (bands at 10 k-points) to 64 s (bands at 45 k-points) on 16 vCPUs (Intel Xeon), summing to 2.0 min.", "r²SCAN+rVV10+SOC single point with band energies (64 atoms, 15 k-points, bands at 14 k-points): 47 s on 16 vCPUs (Intel Xeon).", "Together these used 2.1 vCPU-hours."]}}